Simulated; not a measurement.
{"formula": "InOCl", "space_group": "Pmmn", "property": "Seebeck coefficient against doping and temperature", "of": {"carriers": "holes"}, "method": {"name": "Boltzmann equation at a constant relaxation time, on r²SCAN's bands with spin–orbit coupling and without rVV10", "program": "The DFT code and BoltzTraP2 26.3.1", "known_error": "In our only tests with gaps over 1 eV in r²SCAN, on three oxides and TiCoSb, whose gaps reach 2.2 eV, it fell short of all 14 measured coefficients, typically by a third. Our checks add no k-points between the lines that a note describes, so a value can occasionally be off by several times what they show, above all where many bands cross near an edge, as in a supercell."}, "notes": ["Each mass is that of one parabolic band with as many holes and the same conductivity or Seebeck coefficient.", "While one sign of carrier conducts, the coefficient depends on how the relaxation time changes with energy, and not on its length. The second set of values has scattering in proportion to the density of states, which in doped crystals missed measurements by more, nearly always falling short, and sometimes had the wrong sign.", "Doping only moves the Fermi level in the static crystal's bands, which is crude at 10²¹ per cm³. Phonon drag and polarons are left out, and whether the crystal can be so doped or so heated isn't calculated.", "The remaining notes are on the crystal's structure and ground state.", "The gap in r²SCAN+rVV10 is typically 20 to 30% too narrow, by our tests."], "caution": "Some of these results are doubtful; see the notes after them.", "values": {"net_doping_per_cm3": [1e+18, 1e+19, 1e+20, 1e+21], "seebeck_coefficient_microvolt_per_K": {"300 K": [729, 531, 334, 147], "600 K": [795, 597, 398, 201], "900 K": [826, 627, 429, 230]}, "seebeck_coefficient_with_scattering_by_density_of_states_microvolt_per_K": {"300 K": [690, 492, 299, 138], "600 K": [780, 581, 384, 191], "900 K": [809, 611, 412, 214]}, "seebeck_coefficient_by_axis_microvolt_per_K": {"a": {"300 K": [738, 539, 343, 155], "600 K": [802, 604, 405, 207], "900 K": [832, 634, 435, 236]}, "b": {"300 K": [732, 534, 337, 148], "600 K": [795, 597, 398, 201], "900 K": [823, 625, 426, 227]}, "c": {"300 K": [null, null, null, null], "600 K": [null, null, null, null], "900 K": [null, null, null, null]}}, "conductivity_over_relaxation_time_1e18_per_ohm_m_s": {"300 K": [0.016, 0.16, 1.6, 15], "600 K": [0.015, 0.15, 1.5, 15], "900 K": [0.014, 0.14, 1.4, 13]}, "conductivity_over_relaxation_time_by_axis_1e18_per_ohm_m_s": {"a": {"300 K": [0.0095, 0.095, 0.95, 9.5], "600 K": [0.0094, 0.094, 0.94, 9.4], "900 K": [0.0088, 0.088, 0.88, 8.7]}, "b": {"300 K": [0.037, 0.37, 3.7, 36], "600 K": [0.035, 0.35, 3.5, 34], "900 K": [0.031, 0.31, 3.1, 30]}, "c": {"300 K": [null, null, null, null], "600 K": [null, null, null, null], "900 K": [null, null, null, null]}}, "fermi_level_below_the_valence_band_top_eV": {"300 K": [-0.15, -0.09, -0.03, 0.04], "600 K": [-0.36, -0.24, -0.12, 0.01], "900 K": [-0.59, -0.41, -0.23, -0.03]}, "conductivity_mass_in_electron_masses": {"300 K": [1.7, 1.7, 1.8, 1.8], "600 K": [1.9, 1.9, 1.9, 1.9], "900 K": [2.1, 2.1, 2.1, 2.1]}, "seebeck_mass_in_electron_masses": {"300 K": [6.2, 6.2, 6.2, 5.9], "600 K": [5.2, 5.2, 5.1, 4.9], "900 K": [4.4, 4.4, 4.3, 4.1]}, "highest_power_factor_over_relaxation_time_1e10_W_per_m_K2_s": {"300 K": 34, "600 K": 59, "900 K": 70}, "doping_at_that_power_factor_per_cm3": {"300 K": 8e+20, "600 K": 1e+21, "900 K": 1e+21}, "seebeck_coefficient_at_that_power_factor_microvolt_per_K": {"300 K": 162, "600 K": 201, "900 K": 230}, "gap_of_these_bands_eV": 3.12}, "structure": {"origin_choice": 2, "cell": {"a": 3.533, "b": 4.077, "c": 8.064}, "sites": [["In", "2a", 0.25, 0.25, 0.1233], ["O", "2b", 0.25, 0.75, 0.0459], ["Cl", "2b", 0.25, 0.75, 0.6535]], "relaxed_in": "r²SCAN+rVV10", "starting_structure": "a calculated one from the Materials Project"}, "ground_state": {"method": "r²SCAN+rVV10", "program": "dft", "energy_above_hull_meV_per_atom": 0, "magnetic_order": "none"}, "notes_on_the_results": {"notes": ["The bands have a gap of 3.12 eV, against a gap of 3.12 eV without spin–orbit coupling.", "Within 0.3 eV of their top, the valence bands have maxima at the zone-boundary point k = (0.5, 0.5, 0) (one valley, shared by 2 bands) and at Γ (one valley, 0.28 eV lower). Here k is in the reciprocal axes of the conventional cell. Valleys with a barrier of under 15 meV between them count as one. Where two bands cross, the interpolation can make the crossing look like a valley.", "The sums count the calculated bands' states within 1.2 eV of the band edges, with BoltzTraP2's limit on the Fermi function's argument (fd._FD_XMAX) set to 60. For the second set, our script finds the mean squared velocity at each energy in bins of 0.005 meV, on up to eight randomly shifted k-meshes.", "BoltzTraP2 interpolated the bands from 893 k-points that symmetry leaves distinct, and misses further points near the edges by about 1 meV. The crystal's lattice planes lie up to 8.1 Å apart, so each k-point near a band edge was put on a line of 12 across the zone, at right angles to those planes. As a check, the sums were repeated with lines of half as many, and with a Fourier series that is smoother from one line to the next, each time with other random shifts. That changes the given tables of Seebeck coefficients and conductivities by 4% or less, with a coefficient's size taken as at least 86 μV/K and at most 500. Any that it changes by over 5%, or doesn't give, is null, as is an axis's coefficient wherever its conductivity is. So is any mass or power factor that rests on one, or itself changes by over 10%, or whose best doping isn't settled.", "The values without an axis are for grains of all orientations side by side. It can conduct under 5% as well along c as it does at best, so the coefficient there is of little use.", "The highest power factor is sought among the dopings of 10¹⁷ to 10²¹ per cm³ that give the coefficient the carriers' own sign, and leave the Fermi level within 0.5 eV of the gap. At 600 and 900 K it is still rising at one of those limits.", "The remaining notes are on the crystal's structure and ground state.", "Learned potentials relaxed some other structures of this formula and put them higher, and DFT didn't calculate them, so one may still be lower."]}, "run_times": {"this_property": ["r²SCAN single point, 2 runs (6 atoms): 5 s (80 k-points) and 7 s (336 k-points) on 4 vCPUs (AMD EPYC).", "r²SCAN single point with band energies, 4 runs (6 atoms, 80 k-points): from 5 s (bands at 16 k-points) to 9 s (bands at 109 k-points) on 4 vCPUs (AMD EPYC), summing to 25 s.", "r²SCAN+SOC single point with band energies, 3 runs (6 atoms, 80 k-points): from 7 s (bands at 72 k-points) to 13 s (bands at 191 k-points) on 16 vCPUs (AMD EPYC), summing to 30 s.", "r²SCAN+SOC single point with band energies, 2 runs (6 atoms, 80 k-points, bands at 233 k-points): 30 to 45 s each on 4 vCPUs (Intel Xeon).", "BoltzTraP2, band interpolation and Boltzmann transport, 3 runs (6 atoms, 8 bands): from 17 s (893 irreducible k-points) to 18 s (619 irreducible k-points) on 4 vCPUs (AMD EPYC), summing to 53 s.", "BoltzTraP2, band interpolation and search for valleys (6 atoms, 8 bands, 433 irreducible k-points): 3 s on 4 vCPUs (AMD EPYC).", "Together these used 19 vCPU-minutes."]}}